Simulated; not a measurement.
{"formula": "Sr4Ag2O", "space_group": "I4/mmm", "property": "plasma frequency and Fermi velocity", "method": {"name": "r²SCAN", "program": "The DFT code and BoltzTraP2 26.3.1", "known_error": "In our tests on 28 metals, its plasma frequencies missed the measured ones by 13% in the median and were mostly too high, most of all in the magnets Fe and FeSn, at 1.7 and 2.6 times the measured."}, "notes": ["BoltzTraP2 interpolated the bands from 1624 irreducible k-points. The sums over the Fermi surface are at 300 K, without spin–orbit coupling. The plasma frequency is Drude's, unscreened. All electrons are taken to have one mean free path λ, which isn't calculated. Correlations that make electrons heavier are left out."], "structure": {"cell": {"a": 4.996, "c": 16.751}, "sites": [["Sr", "4c", 0, 0.5, 0], ["Sr", "4e", 0, 0, 0.1738], ["Ag", "4e", 0, 0, 0.3659], ["O", "2a", 0, 0, 0]], "relaxed_in": "r²SCAN", "starting_structure": "a calculated one from the Alexandria database"}, "values": {"plasma_frequency_eV": 3.08, "rms_fermi_velocity_1e5_m_per_s": 5.63, "resistivity_times_mean_free_path_1e-16_ohm_m2": 30.5, "lowest_plasma_frequency_eV": 1.89, "highest_plasma_frequency_eV": 3.53, "resistivity_times_mean_free_path_along_best_axis_1e-16_ohm_m2": 24.2, "resistivity_times_mean_free_path_along_worst_axis_1e-16_ohm_m2": 63.7}, "ground_state": {"method": "r²SCAN", "program": "dft", "energy_above_hull_meV_per_atom": 80, "magnetic_order": "none"}, "notes_on_the_results": {"notes": ["The plasma frequency is 3.53 eV in the ab plane and 1.89 along c, with a root mean square of 3.08. On their own k-mesh, these sums have 0.34 states per eV and atom at the Fermi level.", "The resistivity times λ is 24.2 × 10⁻¹⁶ Ω m² in the ab plane and 63.7 along c, with a harmonic mean of 30.5."]}, "run_times": {"this_property": ["r²SCAN single point with band energies, 2 runs (7 atoms, 243 k-points): 8 s (bands at 46 k-points) and 9 s (bands at 108 k-points) on 4 vCPUs (AMD EPYC).", "r²SCAN single point with band energies, 7 runs (7 atoms, 243 k-points): from 7 s (bands at 244 k-points) to 21 s (bands at 1,624 k-points) on 16 vCPUs, summing to 80 s.", "BoltzTraP2, band interpolation and Boltzmann transport, 5 runs (7 atoms, 5 bands): from 4 s (46 irreducible k-points) to 24 s (1,624 irreducible k-points) on 4 vCPUs (AMD EPYC), summing to 44 s.", "Together these used 25 vCPU-minutes."]}}